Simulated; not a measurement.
{"formula": "C10H10N2O", "space_group": "P-1", "property": "effective masses", "method": {"name": "r²SCAN+rVV10 without spin–orbit coupling or phonons, as the bare bands' conductivity masses, averaged over each edge's carriers at 300 K", "program": "The DFT code and BoltzTraP2 26.3.1"}, "notes": ["A carrier's mass is the harmonic mean over directions.", "The distance to the next band is the least at one k-point, among the states within 0.1 eV of the edge.", "Values are capped at 50 mₑ. A heavier mass is only rough, and the interpolation's noise can make it far too light.", "Coordinates of k are in the reciprocal axes of the conventional cell.", "The remaining notes are on the crystal's structure and ground state.", "In a crystal of molecules, the gap in r²SCAN+rVV10 was typically 35 to 45% narrower than by G₀W₀ in our tests."], "caution": "Some of these results are doubtful; see the notes after them.", "structure": {"cell": {"a": 5.603, "b": 7.489, "c": 10.144, "alpha": 107.26, "beta": 101.13, "gamma": 95.28}, "sites": [["C", "2i", -0.0079, 0.4323, 0.3021], ["C", "2i", 0.0358, 0.2986, 0.0604], ["C", "2i", 0.0641, 0.8243, 0.0874], ["C", "2i", 0.1, 0.6898, 0.8359], ["C", "2i", 0.2223, 0.5437, 0.3395], ["C", "2i", 0.2318, 0.0447, 0.3755], ["C", "2i", 0.2675, 0.4126, 0.0998], ["C", "2i", 0.3208, 0.9321, 0.1286], ["C", "2i", 0.3601, 0.5329, 0.2374], ["C", "2i", 0.3931, 0.0726, 0.2796], ["H", "2i", 0.0978, 0.0931, 0.6198], ["H", "2i", 0.1188, 0.5588, 0.6203], ["H", "2i", 0.2804, 0.7745, 0.8625], ["H", "2i", 0.2967, 0.6402, 0.4462], ["H", "2i", 0.3876, 0.2179, 0.2787], ["H", "2i", 0.3719, 0.4057, 0.0196], ["H", "2i", 0.3377, 1.0078, 0.0529], ["H", "2i", 0.4191, 0.9307, 0.6676], ["H", "2i", 0.4493, 0.83, 0.1144], ["H", "2i", 0.4602, 0.3804, 0.7338], ["O", "2i", 0.289, 0.1294, 0.5047], ["N", "2i", 0.0142, 0.9283, 0.3151], ["N", "2i", 0.075, 0.175, 0.8251]], "relaxed_in": "r²SCAN+rVV10", "starting_structure": "a measured one from the Crystallography Open Database"}, "values": {"electron_mass_mₑ": 5.0, "electron_masses_by_direction_mₑ": {"at 4° from a": 2.1, "at 17° from [111]": 13, "at 9° from [01−1]": 22}, "electron_density_of_states_mass_mₑ": 5.7, "effective_density_of_conduction_states_at_300_K_per_cm3": 3.4e+20, "conduction_bottom_at": "zone-boundary point k = (0.5, 0, 0)", "distance_to_the_next_conduction_band_eV": 0.11, "hole_mass_mₑ": 6.4, "hole_masses_by_direction_mₑ": {"at 7° from [111]": 2.3, "at 16° from a": 36, "at 17° from [01−1]": "over 50"}, "hole_density_of_states_mass_mₑ": 12, "effective_density_of_valence_states_at_300_K_per_cm3": 1e+21, "valence_top_at": "near k = (0.16, −0.11, 0.48)", "distance_to_the_next_valence_band_eV": 0.08}, "ground_state": {"method": "r²SCAN+rVV10", "program": "dft", "energy_above_hull_meV_per_atom": 200, "magnetic_order": "none"}, "notes_on_the_results": {"notes": ["Holes, whose edge lies at a point near k = (0.16, −0.11, 0.48): 2.34 mₑ at 7° from [111], 35.6 at 16° from a and 86 at 17° from [01−1], with a harmonic mean of 6.41. Their density-of-states mass, with all bands and valleys, is 12.0 mₑ. At the edge's own wavevector, the next band lies 0.28 eV lower. Among the states within 0.1 eV of the edge, that vertical distance falls to about 0.08 eV.", "HSE06 puts the valence top at zone-boundary point k = (0, 0, 0.5), so the holes' masses may differ from these.", "The remaining notes are on the crystal's structure and ground state.", "Its volume ends 8% smaller and its cell's b ends 8% shorter than in the measured structure from which it began. The calculation leaves out thermal and zero-point expansion."], "on_the_method": {"known_error": "We have no test on crystals of molecules or on bands as narrow as its electrons' and holes', whose masses depend strongly on the functional, and whose real carriers often hop as small polarons."}}, "run_times": {"this_property": ["r²SCAN+rVV10 single point with band energies, 6 runs (46 atoms, 30 k-points): from 8 s (bands at 2 k-points) to 50 s (bands at 320 k-points) on 16 vCPUs (Intel Xeon), summing to 2.8 min.", "BoltzTraP2, band interpolation and Boltzmann transport (46 atoms, 5 bands, 347 irreducible k-points): 4 s on 4 vCPUs (Intel Xeon).", "Together these used 45 vCPU-minutes."]}}